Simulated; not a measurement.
{"formula": "Pd3In", "space_group": "I4/mmm", "property": "surface energy and work function", "of": {"face": "(1 0 1)", "terminations": ["Pd, with Pd at 0.50 Å, Pd at 0.99 Å and In at 1.48 Å beneath it as cut", "Pd, with Pd at 0.49 Å and In at 0.98 Å beneath it as cut"]}, "method": {"name": "r²SCAN on a slab", "program": "dft", "known_error": "In our r²SCAN tests, work functions were 0.2 eV too low on average and up to 0.7 (37 faces of 16 crystals), and five elements' mean surface energies within 21% of measurement; compounds' are untested."}, "notes": ["The surface stress is rough: in our test on one face of a metal, it went from 0.8 to 1.9 N/m with the mesh and the thickness.", "The cut breaks 30.9 Pd–Pd (2.79 to 2.89 Å) and 24.7 Pd–In (2.80 to 2.89 Å) bonds per nm², for the two new faces together.", "The slab's two sides differ, so its energy and stress are their means, and any pair of numbers is in the order of the terminations.", "The slab is bare and stoichiometric. A learned potential (PET-OMat) chose its cut and starting positions, from which r²SCAN relaxed it, with its middle held. A reconstruction may have been missed, and no other thickness was tried."], "structure": {"cell": {"a": 4.08, "c": 15.349}, "sites": [["Pd", "4c", 0, 0.5, 0], ["Pd", "4d", 0, 0.5, 0.25], ["Pd", "4e", 0, 0, 0.1261], ["In", "4e", 0, 0, 0.375]], "relaxed_in": "r²SCAN", "starting_structure": "a calculated one from the Materials Project", "slab": {"atoms": 24, "thickness_A": 11.8, "surface_cell": {"a": 4.08, "b": 8.2, "gamma": 104.4}}}, "values": {"mean_surface_energy_J_per_m2": 1.59, "work_function_eV": [4.62, 4.43], "mean_tensile_surface_stress_averaged_over_directions_N_per_m": 1.2, "outer_atoms_move_out_from_slab_middle_A": [{"Pd": -0.19}, {"Pd": -0.21}]}, "ground_state": {"method": "r²SCAN", "program": "dft", "energy_above_hull_meV_per_atom": 0, "magnetic_order": "none"}, "notes_on_the_results": {"notes": ["Another cut of this face gives 1.59 J/m²."]}, "run_times": {"this_property": ["The learned potential PET-OMat, screening and relaxations of candidate slabs, 3 runs (at most 112 atoms): from 33 s (1 face) to 1.9 min (14 faces) on 16 vCPUs, summing to 3.1 min.", "r²SCAN relaxation in a fixed cell, 5 runs (cell with vacuum, 4 steps): from 34 s (16 atoms, 81 k-points) to 8.1 min (40 atoms, 28 k-points) on 16 vCPUs, summing to 18 min.", "r²SCAN single point, 5 runs: from 44 s (8 atoms, 1,740 k-points) to 3.5 min (48 atoms, 49 k-points, cell with vacuum) on 16 vCPUs (AMD EPYC), summing to 8.7 min.", "r²SCAN single point, 4 runs: from 82 s (16 atoms, 196 k-points, cell with vacuum) to 3.0 min (8 atoms, 1,666 k-points) on 4 vCPUs (Intel Xeon), summing to 8.6 min.", "Together these used 8.5 vCPU-hours.", "These runs were for 5 cuts of its faces together."]}}